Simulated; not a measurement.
{"series": "The residual resistivity of Cu (fcc) with Zn on sites of Cu", "what_changes": "their number", "about": "These values are gathered from the members' own records, and the series may have further members that aren't given here. A pair of members is compared in the methods that have both. The methods disagree on it if two put it in opposite orders, each by more than any stated margin, and it's otherwise too close to tell if one is within that margin. Signs are counted likewise. A percentage is null where the mean size is within the margin. Agreement between methods doesn't show that they're right.", "quantities": [{"quantity": "the residual resistivity, in µΩ·cm", "methods_and_checks": ["The Kubo–Greenwood formula on plane-wave DFT in VASP, with our own extrapolation from an added scattering rate η to none, in three random supercells of about 200 sites, with their atoms at rest after relaxations by a learned potential and then PBEsol. The cells' scatter leaves a value unsure by several per cent or more, in all the methods alike, so close members' order is unsure. We didn't calculate whether a crystal would hold so much disorder. We compared about 680 of our results with about 3 defects for each 100 sites, in PBEsol, with the dilute limit by another method and program, which they needn't match exactly. In hosts with ample carriers, about 530 defects with no spin gave a median of 0.99 times that limit, with four fifths between 0.78 and 1.22 times, and all between 0.3 and 2.5. Another 70 weak scatterers, whose limit is under 5 µΩ·cm, gave 0.8 to 2.3 times, and 34 that were run with spin 0.2 to 1.9. In semimetals and other hosts with few carriers, 46 gave 0.1 to 3.3 times. That leaves out the cases that we call unresolved and ten whose guests lay in another place, and no larger amount was compared. The functionals share these errors, so their spread is no bound on them. This method narrowly passed its lab check on crystals. r²SCAN (or PBEsol, for three with moments) was off by a factor of 1.32 on average, where our limit for passing is 1.35, against the measured residual resistivities of 21 crystals with 2 to 26% of vacancies or solutes. It gave 0.6 to 1.3 times the measured value, but 3.5 times for one nitride whose perfect crystal is unstable. It put in the right order all ten pairs that differ only in amount, and whose measured values differ by over 20%. None had interstitials or exchanged atoms, and none was of NiAl, TiN, Ru, Mo, Rh or Ir."], "members": [{"member": "5.8 for each 100 of all its sites", "r²SCAN": 1.2, "PBEsol": 1.2, "LDA": 1.2}, {"member": "12.0 for each 100 of all its sites", "r²SCAN": 1.9, "PBEsol": 1.9, "LDA": 1.9}, {"member": "25.0 for each 100 of all its sites", "r²SCAN": 4.2, "PBEsol": 4.1, "LDA": 4.1}], "agreement": {"margin": 2.0, "all methods": {"on_each_member's_sign": {"agree": 1, "disagree": 0, "too_close_to_tell": 2}, "on_each_pair's_order": {"agree": 2, "disagree": 0, "too_close_to_tell": 1}}, "PBEsol against r²SCAN": {"on_each_member's_sign": {"agree": 1, "disagree": 0, "too_close_to_tell": 2}, "on_each_pair's_order": {"agree": 2, "disagree": 0, "too_close_to_tell": 1}, "mean_difference": -0.0333, "mean_absolute_difference_as_percent_of_the_mean_size": 1.4, "mean_absolute_difference_in_changes_between_members_as_percent_of_their_mean_size": null}, "LDA against r²SCAN": {"on_each_member's_sign": {"agree": 1, "disagree": 0, "too_close_to_tell": 2}, "on_each_pair's_order": {"agree": 2, "disagree": 0, "too_close_to_tell": 1}, "mean_difference": -0.0333, "mean_absolute_difference_as_percent_of_the_mean_size": 1.4, "mean_absolute_difference_in_changes_between_members_as_percent_of_their_mean_size": null}}}]}